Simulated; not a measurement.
{"formula": "Hf5Fe4Zn", "space_group": "P4/mmm", "property": "plasma frequency and Fermi velocity", "method": {"name": "r²SCAN", "program": "The DFT code and BoltzTraP2 26.3.1", "known_error": "In our tests on 28 metals, its plasma frequencies missed the measured ones by 13% in the median and were mostly too high, most of all in the magnets Fe and FeSn, at 1.7 and 2.6 times the measured."}, "notes": ["BoltzTraP2 interpolated the bands from 330 irreducible k-points. The sums over the Fermi surface are at 300 K, without spin–orbit coupling. The plasma frequency is Drude's, unscreened. All electrons are taken to have one mean free path λ, which isn't calculated. Correlations that make electrons heavier are left out.", "These are the figures of the magnetic order that is given, and can change much with that order.", "The remaining notes are on the crystal's structure and ground state.", "r²SCAN puts the magnetic metals Cr, Fe and Co too low in energy beside many of their compounds, so one that has been made can seem unstable, most of all where that element is among its competing phases.", "r²SCAN can give a metal moments that are too large, or that the real one lacks, and can choose the wrong order."], "values": {"plasma_frequency_eV": 3.38, "rms_fermi_velocity_1e5_m_per_s": 3.92, "resistivity_times_mean_free_path_1e-16_ohm_m2": 18.0, "lowest_plasma_frequency_eV": 1.84, "highest_plasma_frequency_eV": 3.93, "resistivity_times_mean_free_path_along_best_axis_1e-16_ohm_m2": 13.6, "resistivity_times_mean_free_path_along_worst_axis_1e-16_ohm_m2": 52.0}, "structure": {"cell": {"a": 3.173, "c": 15.88}, "sites": [["Hf", "1a", 0, 0, 0], ["Hf", "2g", 0, 0, 0.1948], ["Hf", "2g", 0, 0, 0.3893], ["Fe", "2h", 0.5, 0.5, 0.098], ["Fe", "2h", 0.5, 0.5, 0.2959], ["Zn", "1d", 0.5, 0.5, 0.5]], "relaxed_in": "r²SCAN", "starting_structure": "a calculated one from the Alexandria database"}, "ground_state": {"method": "r²SCAN", "program": "dft", "energy_above_hull_meV_per_atom": 59, "magnetic_order": "antiferromagnetic"}, "notes_on_the_results": {"notes": ["The plasma frequency is 3.93 eV in the ab plane and 1.84 along c, with a root mean square of 3.38. On their own k-mesh, these sums have 0.45 states per eV and atom at the Fermi level.", "The resistivity times λ is 13.6 × 10⁻¹⁶ Ω m² in the ab plane and 52.0 along c, with a harmonic mean of 18.0."]}, "run_times": {"this_property": ["r²SCAN single point with band energies, 5 runs (10 atoms, 576 k-points, spin-polarised): from 42 s (bands at 63 k-points) to 2.5 min (bands at 320 k-points) on 16 vCPUs (AMD EPYC), summing to 6.0 min.", "BoltzTraP2, band interpolation and Boltzmann transport, 3 runs (10 atoms): from 6 s (20 bands, 63 irreducible k-points) to 8 s (22 bands, 330 irreducible k-points) on 4 vCPUs (AMD EPYC), summing to 22 s.", "Together these used 98 vCPU-minutes."]}}